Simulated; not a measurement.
{"material": "amorphous Si₇₃Ca₂₇ oxynitride with 35% N", "family": "silicate glasses and oxynitrides", "design": {"base": "Si", "second": "Ca", "second_percent": 27, "third": null, "third_percent": 0, "fourth": null, "fourth_percent": 0, "nitrogen": 35}, "nominal_atomic_percent": {"Ca": 10.92, "N": 20.84, "O": 38.71, "Si": 29.53}, "method": "One cell of this glass, which learned potentials quenched from the melt and DFT then relaxed. One cell's values scatter about the glass's. Springs kept the hot anions from pairing. So fast a quench leaves more disorder than a real glass has, and the composition may really crystallise or unmix. VASP then calculated the cells in r²SCAN+rVV10 at one k-point, without spin. A cell counts as relaxed if no force is over 0.15 eV/Å. A learned potential proposes how the ions follow a strain or a field, and directions in which it slides are pinned. That can leave one cell's modulus a fifth too high. The moduli are Voigt's averages, an upper bound. Neighbours are counted within 1.32 times the cation's usual distance to its three nearest anions, and their means are over the cations. The mean bond length averages each kind of bond's median. The formation energy is from the elements' crystals and molecules, whose runs had their own cutoff and k-meshes, with no correction. The electrons' responses are plain r²SCAN's. The spectrum is of independent electrons on a finer mesh, with the empty bands raised by HSE06's shift. Tauc's line is fitted where α is 30,000 to 200,000 per cm, and no gap is given where it ends well below the cells' lowest transitions. The index is at 633 nm, from ε∞ in a finite field, with that spectrum's dispersion.", "check_against_measurements": {"summary": "Against measurements on dense films and bulk glasses of oxides and oxynitrides, this method's mean error, and its root-mean-square error in a change, were: density 1% low and 5% (45 cases); Young's modulus 18% low and 21% (29 cases); index 1% high and 3% (34 cases); dielectric constant κ 3% low and 37% (76 cases); Tauc gap 13% low and 23% (31 cases, and 1 with no value). Over amorphous materials of all sorts, they were 1% high and 2% for 50 bond lengths, and 1% high and 13% for 53 coordination numbers. No formation energy or thermal conductivity was compared.", "properties": {"density": {"bar": "met", "least_change_taken_as_resolved": "12%"}, "Young's modulus": {"bar": "missed, with an error in a change of 21% (23% among films), against a bar of 11% and 64% for predicting no change", "least_change_taken_as_resolved": "26%"}, "refractive index": {"bar": "missed, with an error in a change of 4.1% among films, against a bar of 3.5% and 19% for predicting no change", "least_change_taken_as_resolved": "7%"}, "dielectric constant κ": {"bar": "missed, with an error in a change of 37% (45% among films), against a bar of 15% and 90% for predicting no change", "least_change_taken_as_resolved": "45%"}, "Tauc gap": {"bar": "missed, with an error in a change of 23%, against a bar of 9% and 39% for predicting no change", "least_change_taken_as_resolved": "26%"}, "mean bond length": {"bar": "missed, with an error in a change of 2.7% among films, against a bar of 2% and 22% for predicting no change", "least_change_taken_as_resolved": "4%"}, "mean coordination number": {"bar": "missed, with an error in a change of 13% (15% among films), against a bar of 10% and 69% for predicting no change", "least_change_taken_as_resolved": "17%"}}}, "atoms_in_the_cell": {"Ca": 11, "N": 20, "O": 39, "Si": 29}, "density_g_per_cm3": 2.761, "youngs_modulus_gpa": 97.829, "mean_coordination": 4.6, "mean_bond_length_angstrom": 1.961, "formation_energy_ev_per_atom": -2.414, "static_dielectric_constant": 8.415, "refractive_index": 1.731, "tauc_gap_ev": 5.364, "bulk_modulus_gpa": 69.907, "shear_modulus_gpa": 38.614, "electronic_dielectric_constant": 2.933, "hse06_gap_between_levels_at_gamma_ev": 4.59, "failures": [], "structure_from_the_learned_potential": {"cubic_cell_side_angstrom": 10.963, "positions_angstrom": {"Ca": [[6.498, 2.115, 9.213], [9.636, 3.804, 6.822], [1.929, 6.534, 7.901], [7.524, 10.076, 3.586], [10.32, 8.556, 10.413], [3.009, 0.259, 0.3], [1.494, 8.909, 4.835], [3.205, 6.127, 0.763], [10.211, 1.904, 0.09], [8.889, 7.438, 5.339], [5.454, 7.7, 6.762]], "N": [[3.991, 1.434, 2.198], [5.413, 1.837, 7.006], [0.747, 1.384, 2.039], [2.076, 2.921, 4.42], [1.051, 5.193, 3.641], [5.826, 3.272, 0.946], [10.25, 2.968, 3.862], [9.846, 5.517, 4.835], [4.88, 7.141, 2.704], [0.778, 7.17, 0.997], [2.721, 5.005, 9.62], [5.421, 0.163, 10.032], [1.351, 1.922, 6.943], [8.705, 0.916, 4.953], [3.375, 4.26, 2.119], [6.515, 0.471, 1.782], [0.684, 0.546, 4.695], [5.296, 10.116, 7.038], [6.019, 8.825, 0.748], [3.182, 8.615, 0.918]], "O": [[7.483, 7.794, 3.452], [9.063, 5.4, 8.17], [5.154, 5.584, 10.509], [1.641, 10.124, 6.811], [9.925, 6.034, 10.532], [7.178, 6.24, 6.089], [7.789, 2.585, 2.814], [6.634, 5.258, 3.714], [1.055, 8.506, 8.851], [5.65, 0.502, 4.471], [9.944, 2.031, 8.421], [2.34, 7.516, 3.206], [7.59, 4.613, 10.258], [9.906, 5.087, 1.963], [4.704, 9.809, 2.85], [3.297, 10.004, 8.96], [7.844, 7.232, 9.821], [7.769, 9.789, 10.42], [9.97, 9.406, 5.279], [0.976, 0.231, 9.028], [3.189, 2.681, 0.039], [6.916, 5.995, 1.364], [3.288, 3.733, 6.815], [9.771, 10.562, 2.976], [7.93, 3.564, 5.258], [0.901, 7.099, 5.937], [5.52, 4.316, 5.846], [5.188, 3.979, 8.489], [3.441, 5.457, 4.488], [8.008, 1.915, 0.145], [5.73, 8.588, 9.042], [10.636, 10.516, 0.444], [4.194, 6.447, 8.065], [0.933, 4.578, 6.396], [1.095, 2.686, 9.593], [3.366, 0.566, 5.564], [0.909, 4.395, 0.468], [1.115, 9.569, 2.465], [3.824, 7.942, 5.257]], "Si": [[6.437, 10.507, 0.296], [8.622, 2.411, 4.226], [2.573, 4.392, 3.554], [5.067, 0.438, 2.908], [2.04, 3.721, 10.408], [1.939, 3.291, 6.1], [10.382, 4.648, 3.464], [4.867, 3.37, 6.949], [0.096, 10.787, 1.967], [0.52, 5.747, 5.195], [10.005, 10.881, 4.653], [1.794, 8.231, 1.803], [10.93, 5.719, 0.835], [7.077, 2.105, 1.441], [8.593, 5.753, 9.618], [3.711, 6.991, 3.997], [6.823, 8.408, 10.239], [1.817, 0.585, 5.984], [4.984, 0.509, 6.078], [4.98, 10.086, 8.688], [4.648, 8.592, 1.747], [0.532, 1.701, 8.414], [4.306, 5.239, 9.093], [0.761, 1.979, 3.636], [1.755, 9.871, 8.434], [6.372, 4.833, 0.381], [6.551, 6.621, 2.846], [6.89, 4.891, 5.261], [4.112, 2.928, 1.465]]}}, "structure_relaxed_by_dft": {"cubic_cell_side_angstrom": 10.91, "positions_angstrom": {"Ca": [[6.598, 2.086, 9.103], [9.585, 3.694, 6.773], [1.866, 6.489, 7.9], [7.483, 10.007, 3.564], [10.196, 8.53, 10.346], [2.996, 0.278, 0.265], [1.476, 8.858, 4.812], [3.182, 6.128, 0.769], [10.17, 1.925, 0.103], [8.854, 7.404, 5.431], [5.404, 7.662, 6.727]], "N": [[3.971, 1.427, 2.181], [5.407, 1.821, 7.0], [0.763, 1.383, 2.012], [2.07, 2.913, 4.404], [1.024, 5.172, 3.618], [5.807, 3.274, 0.942], [10.192, 2.942, 3.851], [9.757, 5.484, 4.816], [4.865, 7.102, 2.679], [0.748, 7.152, 0.977], [2.712, 4.993, 9.605], [5.426, 0.177, 9.958], [1.309, 1.912, 6.909], [8.649, 0.905, 4.98], [3.352, 4.254, 2.095], [6.496, 0.474, 1.763], [0.685, 0.534, 4.663], [5.312, 10.056, 6.979], [6.018, 8.782, 0.741], [3.162, 8.613, 0.907]], "O": [[7.466, 7.746, 3.468], [9.03, 5.352, 8.067], [5.142, 5.596, 10.465], [1.618, 10.076, 6.785], [9.911, 5.962, 10.429], [7.11, 6.21, 6.075], [7.745, 2.572, 2.805], [6.588, 5.218, 3.69], [1.019, 8.468, 8.819], [5.647, 0.529, 4.448], [9.861, 1.958, 8.417], [2.323, 7.469, 3.168], [7.566, 4.578, 10.18], [9.814, 5.068, 1.944], [4.719, 9.76, 2.848], [3.307, 9.923, 8.899], [7.848, 7.193, 9.733], [7.77, 9.732, 10.349], [9.935, 9.344, 5.257], [1.034, 0.247, 9.033], [3.166, 2.652, 0.03], [6.932, 5.981, 1.347], [3.26, 3.701, 6.833], [9.703, 10.544, 2.966], [7.875, 3.534, 5.246], [0.863, 7.073, 5.923], [5.466, 4.281, 5.809], [5.189, 3.972, 8.469], [3.417, 5.441, 4.476], [7.982, 1.899, 0.132], [5.719, 8.529, 8.982], [10.561, 10.466, 0.432], [4.138, 6.42, 8.014], [0.911, 4.562, 6.382], [1.053, 2.721, 9.538], [3.362, 0.576, 5.554], [0.897, 4.355, 0.515], [1.079, 9.52, 2.477], [3.784, 7.936, 5.223]], "Si": [[6.435, 10.466, 0.278], [8.568, 2.38, 4.215], [2.555, 4.38, 3.534], [5.058, 0.446, 2.89], [2.023, 3.711, 10.383], [1.923, 3.279, 6.081], [10.299, 4.626, 3.445], [4.844, 3.351, 6.943], [0.084, 10.745, 1.952], [0.483, 5.719, 5.175], [9.951, 10.826, 4.651], [1.77, 8.21, 1.781], [10.865, 5.689, 0.834], [7.043, 2.102, 1.424], [8.574, 5.702, 9.527], [3.693, 6.967, 3.968], [6.806, 8.35, 10.181], [1.809, 0.584, 5.953], [4.986, 0.511, 6.043], [4.986, 10.04, 8.63], [4.635, 8.561, 1.728], [0.522, 1.685, 8.394], [4.288, 5.227, 9.058], [0.765, 1.973, 3.608], [1.758, 9.815, 8.403], [6.358, 4.818, 0.372], [6.533, 6.587, 2.831], [6.841, 4.86, 5.239], [4.095, 2.919, 1.452]]}}, "run_times": ["melt and quench on the learned potential PET-MAD-S 1.6 (with VASP's single points, to correct its pressure), 6 runs (96 to 104 atoms): 5,140 to 7,930 s each on 4 vCPUs (AMD EPYC).", "r²SCAN+rVV10 relaxation in VASP, 6 runs (96 to 104 atoms): 212 to 622 s each on 16 vCPUs (AMD EPYC, Intel Xeon).", "r²SCAN response to a field in VASP, 4 runs (96 to 104 atoms): 762 to 2,087 s each on 16 vCPUs (AMD EPYC, Intel Xeon).", "r²SCAN+rVV10 force constants in VASP, 4 runs (96 to 104 atoms): 599 to 1,111 s each on 16 vCPUs (AMD EPYC, Intel Xeon).", "r²SCAN+rVV10 elastic constants in VASP, 6 runs (96 to 104 atoms): 838 to 1,566 s each on 16 vCPUs (AMD EPYC, Intel Xeon).", "HSE06 levels in VASP, 4 runs (96 to 104 atoms): 146 to 227 s each on 16 vCPUs (AMD EPYC).", "r²SCAN optical spectrum in VASP, 4 runs (96 to 104 atoms): 575 to 760 s each on 16 vCPUs (AMD EPYC, Intel Xeon)."]}